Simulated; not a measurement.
{"formula": "Cs2PdAs2", "space_group": "Cmcm", "property": "effective masses", "method": {"name": "r²SCAN+rVV10 without spin–orbit coupling or phonons, as the bare bands' conductivity masses, averaged over each edge's carriers at 300 K", "program": "The DFT code and BoltzTraP2 26.3.1", "known_error": "In our tests against HSE06 with spin–orbit coupling, r²SCAN's mean masses were 8% off for the electrons of 12 semiconductors and 13% off for the holes of nine, which were mostly too light."}, "notes": ["A carrier's mass is the harmonic mean over directions.", "The distance to the next band is the least at one k-point, among the states within 0.1 eV of the edge.", "Coordinates of k are in the reciprocal axes of the conventional cell."], "caution": "Some of these results are doubtful; see the notes after them.", "structure": {"cell": {"a": 6.997, "b": 14.956, "c": 6.332}, "sites": [["Cs", "4c", 0, 0.2081, 0.25], ["Cs", "4c", 0, 0.5893, 0.25], ["Pd", "4a", 0, 0, 0], ["As", "8g", 0.1714, 0.8979, 0.25]], "relaxed_in": "r²SCAN+rVV10", "starting_structure": "a calculated one from the Materials Project"}, "values": {"electron_mass_mₑ": 0.83, "electron_masses_by_direction_mₑ": {"along a": 0.54, "along c": 0.96, "along b": 1.4}, "electron_density_of_states_mass_mₑ": 2.0, "effective_density_of_conduction_states_at_300_K_per_cm3": 7.3e+19, "conduction_bottom_at": "near k = (0.57, 0.07, 0.29)", "distance_to_the_next_conduction_band_eV": 0.22, "hole_mass_mₑ": 1.4, "hole_masses_by_direction_mₑ": {"along c": 0.53, "along a": 4.8, "along b": 13}, "hole_density_of_states_mass_mₑ": 2.8, "effective_density_of_valence_states_at_300_K_per_cm3": 1.2e+20, "valence_top_at": "Γ", "distance_to_the_next_valence_band_eV": 0.0}, "ground_state": {"method": "r²SCAN+rVV10", "program": "dft", "energy_above_hull_meV_per_atom": 0, "magnetic_order": "none"}, "notes_on_the_results": {"notes": ["HSE06 puts the valence top at zone-boundary point k = (0, 0, 0.5), so the holes' masses may differ from these.", "The remaining notes are on the crystal's structure and ground state.", "At its size, the gap in r²SCAN+rVV10 is typically 20 to 40% too narrow, by our tests, and can be under half the real one."]}, "run_times": {"this_property": ["r²SCAN+rVV10 single point with band energies, 2 runs (10 atoms, 36 k-points): 9 s (bands at 1 k-point) and 14 s (bands at 36 k-points) on 4 vCPUs (AMD EPYC).", "r²SCAN+rVV10 single point with band energies, 5 runs (10 atoms, 36 k-points): from 9 s (bands at 157 k-points) to 21 s (bands at 320 k-points) on 16 vCPUs (AMD EPYC), summing to 69 s.", "BoltzTraP2, band interpolation and Boltzmann transport (10 atoms, 6 bands, 618 irreducible k-points): 11 s on 4 vCPUs (AMD EPYC).", "Together these used 21 vCPU-minutes."]}}